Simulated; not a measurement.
{"formula": "LaMgZn10", "space_group": "Pmmm", "property": "relaxed structure and formation energy", "method": {"name": "r²SCAN", "program": "dft", "known_error": "On alloys and other crystals with few anions or none in our tests, it missed measured formation enthalpies by 0.05 eV per atom and volumes by 1.5% on average. Its competing phases and elements may have used any of our builds. Put on one zero, their energies agreed within 0.13 meV per atom in nine of ten, but about one magnetic run in fifty ended in another state."}, "notes": ["A learned potential took the relaxation's first steps, and DFT finished it. No distortion of lower symmetry was looked for, except any that an order of spins or orbitals brings, so the crystal may be unstable against one.", "The hull is built from a list of measured and predicted phases of these elements, in the same method. Most of those were relaxed by a learned potential and then loosely by DFT, which in a few left the potential's cell as it was.", "The states at the Fermi level are averaged over about 0.1 eV.", "A label such as Zn1 counts that element's sites, in the structure's order.", "The formation energy is relative to double hcp La, hcp Mg and hcp Zn.", "Our list of phases has no other structure of this formula, so none was compared."], "structure": {"cell": {"a": 4.253, "b": 5.174, "c": 9.249}, "sites": [["La", "1a", 0, 0, 0], ["Mg", "1g", 0, 0.5, 0.5], ["Zn", "1d", 0.5, 0, 0.5], ["Zn", "1f", 0.5, 0.5, 0], ["Zn", "2q", 0, 0, 0.3494], ["Zn", "2r", 0, 0.5, 0.1977], ["Zn", "4v", 0.5, 0.245, 0.2455]], "relaxed_in": "r²SCAN", "before_relaxation": {"source": "a calculated one from the Alexandria database", "space_group": "Pmmm", "cell": {"a": 4.327, "b": 5.238, "c": 9.347}, "sites": [["La", "1a", 0, 0, 0], ["Mg", "1g", 0, 0.5, 0.5], ["Zn", "1d", 0.5, 0, 0.5], ["Zn", "1f", 0.5, 0.5, 0], ["Zn", "2q", 0, 0, 0.349], ["Zn", "2r", 0, 0.5, 0.1949], ["Zn", "4v", 0.5, 0.2439, 0.2439]]}}, "values": {"formation_energy_eV_per_atom": -0.198, "energy_above_hull_meV_per_atom": 71, "cohesive_energy_eV_per_atom": 1.89, "band_gap_eV": 0.0, "states_at_fermi_level_per_eV_per_atom": 0.26, "unenhanced_sommerfeld_coefficient_mJ_per_K2_per_mol_of_atoms": 0.61, "density_g_per_cm3": 6.67, "volume_Å3_per_atom": 16.96, "magnetic_order": "none", "dimensions_of_bonding": 3, "is_polar": false, "nearest_neighbours_Å": {"Zn–Zn": 2.54, "Mg–Zn": 2.8, "La–Zn": 3.17}, "neighbours": {"La": "18 Zn at 3.17 to 3.36 Å", "Mg": "18 Zn (6 at 2.80 to 2.94 and 12 at 3.35 to 3.44 Å)", "Zn1": "8 Zn (4 at 2.54 and 4 at 2.67 Å) and 4 Mg at 3.35 Å [distorted icosahedron]", "Zn2": "8 Zn (4 at 2.63 and 4 at 2.80 Å) and 4 La at 3.35 Å", "Zn3": "9 Zn at 2.54 to 2.94 Å, 2 Mg at 2.94 Å and 1 La at 3.23 Å", "Zn4": "8 Zn (4 at 2.54, 2 at 2.80 and 2 at 2.94 Å), 1 Mg at 2.80 Å and 2 La at 3.17 Å", "Zn5": "8 Zn at 2.54 to 2.67 Å, 2 La at 3.36 Å and 2 Mg at 3.44 Å [distorted icosahedron]"}, "lowest_mixture_of_other_formulas": [{"formula": "La2Zn17", "space_group": "R-3m", "share_of_atoms": 0.528, "formation_energy_eV_per_atom": -0.298, "structure_is_from": "the Materials Project"}, {"formula": "La2MgZn16", "space_group": "R3m", "share_of_atoms": 0.264, "formation_energy_eV_per_atom": -0.296, "structure_is_by_analogy": true}, {"formula": "MgZn2", "space_group": "P6_3/mmc", "share_of_atoms": 0.208, "formation_energy_eV_per_atom": -0.165, "structure_is_from": "the Materials Project"}], "energy_above_that_mixture_meV_per_atom": 71}, "notes_on_the_results": {"notes": ["No lower state came from starting with parallel spins."]}, "run_times": {"relaxation_and_ground_state": ["The learned potential PET-MAD, first guess at the structure, which DFT may not use (12 atoms): 11 s on 4 vCPUs (AMD EPYC).", "r²SCAN single point, 5 runs (12 atoms): from 12 s (168 k-points, light settings) to 26 s (432 k-points) on 4 vCPUs (AMD EPYC), summing to 95 s.", "r²SCAN relaxation, 2 runs (12 atoms): 11 s (180 k-points, 5 steps) and 13 s (432 k-points, 4 steps) on 16 vCPUs (AMD EPYC).", "r²SCAN single point with band energies (12 atoms, 252 k-points, bands at 210 k-points): 12 s on 16 vCPUs (AMD EPYC).", "Together these used 17 vCPU-minutes."]}}